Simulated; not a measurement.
{"formula": "PaICl", "space_group": "C2/m", "property": "relaxed structure and formation energy", "method": {"name": "r²SCAN+rVV10", "program": "dft", "known_error": "On compounds of Pa to Cm in our tests, with or without rVV10, it missed over 50 measured formation enthalpies by 0.07 to 0.08 eV per atom and 147 volumes by 2.2% on average. Its competing phases and elements may have used any of our builds. Put on one zero, their energies agreed within 0.13 meV per atom in nine of ten, but about one magnetic run in fifty ended in another state."}, "notes": ["The values with spin–orbit coupling rest on a further run, with no atom moved and the spins started along c. All the others leave it out. With Pa to Cm we haven't tested the coupling's effect on the formation energy against measurement, and it can differ much between functionals and between programs.", "The hull is built from a list of measured and predicted phases of these elements, in the same method. Most of those were relaxed by a learned potential and then loosely by DFT, which in a few left the potential's cell as it was.", "In our tests the cohesive energies of Th to Cm missed by up to 1 eV per atom.", "Our list of phases has no other structure of this formula, so none was compared.", "Few compounds of Pa have been made, so a missing competing phase is likelier than usual.", "A partly filled 5f shell has several states in r²SCAN, and a calculation can end in one that is up to 0.1 eV per atom above the lowest, with another gap and another ranking of the magnetic orders.", "The moments on protactinium are the spins alone, without the orbital moment, which opposes the spin and is usually as large or larger. The real moments on protactinium, and their order, may be quite different, or they may vanish.", "Protactinium has no stable isotope, so this crystal is radioactive.", "Its gap is called direct or indirect in the zone of the magnetic cell, which is twice as large as the crystal's primitive cell and folds its bands. r²SCAN puts the filled 5f levels of protactinium too high and the empty ones too low, so the real gap may be much wider than r²SCAN's, as it was by 1.5 to 2 eV in our tests of three dioxides.", "r²SCAN+rVV10 can choose the wrong magnetic order, or give one to a crystal that really has none."], "caution": "Some of these results are doubtful; see the notes after them.", "values": {"formation_energy_eV_per_atom": -1.399, "energy_above_hull_meV_per_atom": 72, "cohesive_energy_eV_per_atom": 4.61, "band_gap_eV": 0.2, "gap_is_direct": false, "least_direct_gap_eV": 0.26, "density_g_per_cm3": 7.45, "volume_Å3_per_atom": 29.22, "magnetic_order": "antiferromagnetic", "kind_of_order_is_decided_in_this_method": true, "net_moment_μB_per_formula_unit": 0.0, "formation_energy_with_spin_orbit_eV_per_atom": -1.391, "band_gap_with_spin_orbit_eV": 0.17, "dimensions_of_bonding": 2, "is_polar": false, "nearest_neighbours_Å": {"Pa–Cl": 2.8, "Pa–I": 3.14}, "neighbours": {"Pa": "3 Cl (1 at 2.80 and 2 at 2.83 Å), 3 I (2 at 3.14 and 1 at 3.17 Å) and 6 Pa (2 at 3.52, 2 at 3.68 and 2 at 3.76 Å) [PaCl₃I₃ octahedron, angles 72 to 107°]", "I": "3 Pa (2 at 3.14 and 1 at 3.17 Å)", "Cl": "3 Pa (1 at 2.80 and 2 at 2.83 Å)"}, "lowest_mixture_of_other_formulas": [{"formula": "PaCl3", "space_group": "P6_3/m", "share_of_atoms": 0.444, "formation_energy_eV_per_atom": -2.192, "structure_is_by_analogy": true}, {"formula": "PaI3", "space_group": "Cmcm", "share_of_atoms": 0.444, "formation_energy_eV_per_atom": -1.118, "structure_is_by_analogy": true}, {"formula": "Pa", "share_of_atoms": 0.111}], "energy_above_that_mixture_meV_per_atom": 72}, "structure": {"cell": {"a": 15.776, "b": 3.679, "c": 6.276, "beta": 105.71}, "sites": [["Pa", "4i", 0.2498, 0, 0.2388], ["I", "4i", 0.4016, 0, 0.689], ["Cl", "4i", 0.1235, 0, 0.8279]], "relaxed_in": "r²SCAN+rVV10", "before_relaxation": {"source": "a calculated one from the Alexandria database", "space_group": "C2/m", "cell": {"a": 17.499, "b": 3.625, "c": 6.176, "beta": 104.85}, "sites": [["Pa", "4i", 0.2494, 0, 0.2443], ["I", "4i", 0.3876, 0, 0.6848], ["Cl", "4i", 0.1365, 0, 0.8319]]}}, "notes_on_the_results": {"notes": ["DFT reaches this structure both by itself and after a learned potential has taken the relaxation's first steps. No distortion of lower symmetry was looked for, except any that an order of spins or orbitals brings, so the crystal may be unstable against one.", "Through its 3 I and 3 Cl, Pa shares edges with 6 Pa.", "The strongest bonds, judged by their lengths, form layers, and the shortest contact between those is I–Cl at 3.84 Å.", "The formation energy is relative to tetragonal Pa, solid I₂ and Cl₂ molecules.", "Against the structure on which the magnetic orders were first compared, the lowest one's relaxation strains the crystal by up to 1.2%.", "Spin–orbit coupling changes the gap by at most a third, and on average narrows the direct gaps by under a third of the least one, so the bands are taken not to be inverted by it."]}, "run_times": {"relaxation_and_ground_state": ["The learned potential PET-MAD, first guess at the structure, which DFT may not use (6 atoms): 13 s on 4 vCPUs (AMD EPYC).", "r²SCAN+rVV10 single point, 8 runs (6 atoms): from 10 s (135 k-points, light settings) to 61 s (120 k-points, spin-polarised, light settings) on 4 vCPUs (Intel Xeon), summing to 4.3 min.", "r²SCAN+rVV10 single point, 13 runs (12 atoms, 60 k-points, spin-polarised, light settings): 13 to 31 s each on 16 vCPUs (Intel Xeon), summing to 4.9 min.", "r²SCAN+rVV10 relaxation, 10 runs: from 14 s (6 atoms, 100 k-points, spin-polarised, 6 steps) to 2.6 min (6 atoms, 640 k-points, spin-polarised, 5 steps) on 16 vCPUs, summing to 9.5 min.", "r²SCAN+rVV10 single point (6 atoms, 135 k-points, spin-polarised, light settings): 77 s on 4 vCPUs (Intel Xeon).", "r²SCAN+rVV10 single point with band energies, 4 runs (12 atoms, spin-polarised): from 13 s (40 k-points, bands at 14 k-points) to 67 s (320 k-points, bands at 45 k-points) on 16 vCPUs (Intel Xeon), summing to 3.2 min.", "r²SCAN+rVV10+SOC single point with band energies, 2 runs (12 atoms, 40 k-points): 68 s (bands at 14 k-points) and 86 s (with a search for the band edges over many further k-points) on 16 vCPUs (Intel Xeon).", "Together these used 5.8 vCPU-hours."]}}